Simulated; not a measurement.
{"formula": "Ba4AmIr3O12", "space_group": "C2/m", "property": "a calculation that gave no result", "of": {"calculation": "a fit to the energies of spin orders", "settings": {"transition": "Néel"}}, "method": {"name": "a fit to the energies of spin orders, for the crystal as relaxed in r²SCAN", "program": "The DFT code for the ground state"}, "notes": ["The remaining notes are on the crystal's structure and ground state.", "Nearly all the compounds of Am from which the hull is built are copies of like elements' compounds, so a missing competing phase is likelier than usual.", "A partly filled 5f shell has several states in r²SCAN, and a calculation can end in one that is up to 0.1 eV per atom above the lowest, with another gap and another ranking of the magnetic orders. In our tests against measurement, r²SCAN bound trivalent americium too weakly, by about 0.8 eV for each Am atom, and tetravalent by 0.4. So it can make americium divalent where it really isn't.", "The ground state's moments on americium are the spins alone, without the orbital moments that spin–orbit coupling brings. In trivalent americium, the usual kind, the orbital moment cancels the spin, so americium may really have no moment.", "r²SCAN puts the filled 5f levels of americium too high and the empty ones too low, so the real gap may be much wider than r²SCAN's, as it was by 1.5 to 2 eV in our tests of three dioxides.", "The magnetic orders were compared without spin–orbit coupling, which is strong on Ir, and can change which is lowest.", "r²SCAN can choose the wrong magnetic order, or give one to a crystal that really has none."], "structure": {"cell": {"a": 10.289, "b": 5.865, "c": 10.46, "beta": 111.28}, "sites": [["Ba", "4i", 0.1312, 0, 0.3939], ["Ba", "4i", 0.277, 0, 0.8502], ["Am", "2a", 0, 0, 0], ["Ir", "2d", 0, 0.5, 0.5], ["Ir", "4i", 0.4242, 0, 0.2414], ["O", "4i", 0.232, 0, 0.1029], ["O", "4i", 0.3763, 0, 0.6133], ["O", "8j", 0.0181, 0.2607, 0.8582], ["O", "8j", 0.1219, 0.2675, 0.6347]], "relaxed_in": "r²SCAN", "starting_structure": "a guess, made by putting other elements into another crystal's structure, with its cell estimated from like compounds, by learned potentials and a fit to DFT's volumes"}, "ground_state": {"method": "r²SCAN", "program": "dft", "energy_above_hull_meV_per_atom": 0, "magnetic_order": "antiferromagnetic", "kind_of_order_is_decided_in_this_method": false}, "notes_on_the_results": {"notes": ["The calculation in r²SCAN gave no ordering temperature. The couplings were to be fitted to the energies of collinear orders. 15 runs were made, in cells of up to 40 atoms, of which 12 are left out, for moments that changed their sizes or directions. The k-meshes have 80 to 147 points. That leaves too few to fix the couplings, so there are no values. Spins that turn over or change size with their order don't follow a Heisenberg model."]}, "run_times": {"this_calculation": ["r²SCAN single point, 14 runs (spin-polarised): from 77 s (20 atoms, 147 k-points) to 13 min (40 atoms, 80 k-points) on 16 vCPUs (Intel Xeon), summing to 63 min.", "r²SCAN single point (40 atoms, 80 k-points, spin-polarised): 41 min on 32 vCPUs (Intel Xeon).", "r²SCAN single point, with its SCF unconverged (40 atoms, 80 k-points, spin-polarised): 28 min on 16 vCPUs (Intel Xeon).", "Together these used 46 vCPU-hours."]}}